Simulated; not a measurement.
{"film": "amorphous In–Ga–Zn oxide (In:Ga:Zn = 1:2:1)", "defect": "an oxygen vacancy", "series": "Oxygen vacancies in amorphous In–Ga–Zn oxide (In:Ga:Zn = 1:2:1), from site to site", "method": "Plane-wave PAW DFT in our DFT code, at the one k-point (¼, ¼, ¼) and at the film's own fixed lattice. r²SCAN found the structures, with the middle of a smooth cutoff at 330 eV in the searches and then at 540 eV. HSE06, DD-PBE0 and HISS are single points at those structures, at 510 eV. DD-PBE0 has 1/ε∞ = 0.287 of exact exchange, by the film's calculated ε∞, and HISS is a double range-separated hybrid. An even number of electrons was relaxed without spin, and then tested for a lower magnetic state in r²SCAN, but in the hybrids only at saddles with a narrow gap. \"HSE06, relaxed\" is no single point, but has each structure converged again in HSE06. At each charge DFT relaxed starting structures about the site, and for a full shell that stayed there a learned potential proposed more. The lowest form at the site was taken, which needn't be the lowest in the cell. Where hops were searched, it then settled, step by step, into any lower minimum that it reaches with its electrons kept, either over less than 0.2 eV or, if that minimum is no hop away, by a way no higher than its lowest hop. Values are for the settled form unless they say otherwise. A vacancy lies at that O site of the perfect film which is left over when all O are matched to those by the least movement, so it can move while trapped electrons stay on some of the same metals. An ionised one often settles at another site, and its main level then includes that move. Annealing, which wasn't done, would let an ionised one find lower sites and the glass close up further about it, and so raise its levels. A formation energy has the Fermi level at the conduction edge, counts O from ½O₂ and H from ½H₂ at rest, and has Kumagai and Oba's correction for a charge's images. A level (q/q′) is the Fermi level at which those charges tie. Levels are counted from the same method's conduction edge in the perfect cell, with its atoms at rest, so a negative one is in the gap and a positive one in the band. That edge is at Γ, from a 2×2×2 mesh. Electrons that spread over more than a quarter of the atoms are the band's, and give no value. Atoms' shares and charges, lengths and harmonic wavenumbers are r²SCAN's. A free energy adds the ideal gas and three modes for each atom that comes or goes, and no other change in the film's vibrations or edges. To see whether the glass itself had relaxed, each full shell's form was undone, with any missing O put back in the best of up to 25 holes. A form one hop away wasn't, and may include such a gain. It's the end of one of the lowest few hops, and others may end lower. In, Ga and Zn count as bonded to O within 2.65, 2.35 and 2.5 Å, and to H within 2.45, 2.2 and 2.25. A bond to O is broken or made if it passes that by 0.15 Å on both sides. Coordinates are in Å from the O, the vacant site, the H or the middle of two H.", "film's_making": "The film is modelled by 8 cubic, periodic and stoichiometric cells of 171 atoms, with no surface and no hydrogen of their own. A learned potential cooled each from a melt, at 10 K/ps from 1,900 to 700 K, at no pressure. r²SCAN relaxed the cells to zero pressure, though a cube keeps a shear stress of about 1 GPa, and aged them: it put a vacancy (neutral, and +2) or a proton at each O, or a hydride beside each metal atom, relaxed, undid that and relaxed again, and kept any form that was over 0.04 eV lower with no O–O or metal–metal bond. A wider search can still find lower ones. A sputtered or ALD film isn't made so, and its structure may differ.", "known_errors": "At 34 sites r²SCAN's search was repeated with twice the effort and another seed. Of their 60 forms, 49 kept their energy within 0.05 eV. Seven came out lower, by up to 0.4 eV (about 30% of r²SCAN's gap), and four higher, by up to 0.75. Forms in five compositions were relaxed again in cells eight times as large, in r²SCAN at the lower cutoff and with no new search. Some bare vacancies then gave their electrons to the band, and fell by 0.4 to 1.5 eV (30% of r²SCAN's gap or more), so the small cell can hold forms that a film wouldn't. They were all three neutral ones whose filled level lay within 0.3 eV of the conduction edge, three of 13 from there to 0.7, and seven of nine at +1 within 0.6, but none of 13 deeper forms. With electrons kept at the defect, 39 levels moved by 0.05 eV (root mean square; 4% of that gap), and 81 formation energies by 0.06, but 20 others, in which more than five atoms move over 0.5 Å, by 0.18 (15%). At the same structures, 16 r²SCAN levels differed in VASP by 0.04 eV, and 40 formation energies by 0.07 (root mean squares; 3 and 5% of the gap). From each method's conduction edge, 29 levels lay on average 0.57 eV higher in r²SCAN than in the RPA with G₀W₀'s edge, and 0.40 higher in HSE06 (19 and 14% of G₀W₀'s gap). DD-PBE0's and HISS's differed from the RPA's by 2 and 5% of it (root mean squares), though their gaps are 17% wider. Where the ionised vacancy barely stays at its site, how far it settles depends on the search. ", "lab_check": "We found no measured thermodynamic level or formation energy of this defect in an amorphous film, so those and their trends with composition are unchecked. In crystalline ZnO, each method makes the vacancy deep, with no stable +1 charge, as is observed. Its filled level's depth there was 32% (1.0 eV) less than its absorption peak's energy in HSE06, which misses our bar of 0.8 eV, and 9 to 11% less in DD-PBE0 and HISS. With no bar set, 53 neutral vacancies' filled levels in amorphous InGaZnO₄ were compared with the mean optical depths of states in two sorts of transistor, which were put down to vacancies only by comparison with DFT. On average HSE06's were 17 and 31% too shallow, DD-PBE0's 36 and 13% too deep, and HISS's within 15%. HSE06's gap of amorphous InGaZnO₄ is 21% under measured ones, and DD-PBE0's and HISS's are 8 to 9% over.", "cell": {"atoms": "In18 Ga36 Zn18 O99", "side_Å": 13.03, "film's_density_g/cm³": 5.66}, "site": "cell 5, site 151 (InGa2), an O that was chosen at random, apart from its cell's others", "that_O_in_the_perfect_film": {"its_metals_(and_how_many_O_each_has)": "Ga at 1.82 Å (4 O), Ga at 1.94 Å (4 O), In at 2.10 Å (5 O)", "Bader_charge_e": -1.32, "electron's_potential_energy_over_the_mean_at_O_eV": -0.41, "atoms_within_3.5_Å_xyz": "O 0.00 0.00 0.00; Ga -0.47 0.07 -1.76; Ga -0.72 -0.48 1.73; In 1.59 1.27 0.51; O 0.15 1.03 2.35; Zn 1.12 -2.41 0.50; O -0.05 -2.54 -1.03; O 0.30 -1.90 2.22; O -2.28 -0.24 -1.89; O -0.87 1.94 -2.10; O 2.75 -1.36 0.40; O -2.46 -1.06 1.67; O 0.70 -0.07 -3.14; O 2.79 0.71 -1.56; O 1.14 3.09 -0.31"}, "cell's_gap_eV": {"r²SCAN": 1.58, "HSE06": 2.73, "DD-PBE0": 3.8, "HISS": 3.62, "HSE06, relaxed": 2.77}, "calculated_static_permittivity_in_the_correction": 12.2, "charges": [{"charge": "+2", "starting_structures": "28, of which 8 went to another place or bonding", "has_settled_at_another_O_site": {"its_metals_(and_how_many_O_each_has)": "Ga at 1.93 Å (5 O), Ga at 1.95 Å (4 O), Zn at 1.98 Å (4 O), Zn at 2.16 Å (5 O)", "Bader_charge_e": -1.32, "electron's_potential_energy_over_the_mean_at_O_eV": 0.05}, "from_the_chosen_site_Å": 2.99, "film's_change": {"furthest_move": "O by 2.91 Å", "move_over_0.5_Å": "1 O and 1 Ga", "bonds_broken": "1 Ga–O and 2 Zn–O", "bonds_made": "1 In–O and 2 Ga–O"}, "atoms_within_3.5_Å_xyz": "Ga -2.04 -0.29 0.40; O -1.48 1.38 0.77; Zn 0.26 -0.17 -2.19; O 1.33 -1.73 -0.98; O -1.32 -2.00 0.28; Zn 0.35 2.06 1.30; Ga 0.47 -2.47 0.46; O 2.01 1.09 1.59; O 0.77 -1.82 2.13; O 2.03 0.44 -2.38; O -1.07 -1.33 -2.73; O -3.08 -0.18 -1.07; Ga 3.09 -0.61 -1.21; O -0.81 1.53 -2.92; O 0.40 3.47 -0.07", "formation_energy_eV": {"r²SCAN": 3.36, "HSE06": 3.66, "DD-PBE0": 4.62, "HISS": 4.69, "HSE06, relaxed": 3.71}, "of_which_the_images'_correction_in_r²SCAN_eV": 0.46, "a_lower_form_one_hop_away": {"hop": "the vacancy moves", "barrier_in_r²SCAN_eV": 0.38, "formation_energy_eV": {"r²SCAN": 2.92, "HSE06": 3.2, "DD-PBE0": 4.16, "HISS": 4.21, "HSE06, relaxed": 3.26}}, "formation_energy_at_the_chosen_site,_before_it_settles_eV": {"r²SCAN": 4.33, "HSE06": 4.67, "DD-PBE0": 5.68, "HISS": 5.91, "HSE06, relaxed": 4.73}}, {"charge": "+1", "starting_structures": "4, of which 2 gave electrons to the conduction band", "trapped_electrons": {"of_the_highest_filled_level": "Ga with 3 O has 25% (and gains 0.47 e), In with 5 O has 13% (and gains 0.22 e)", "closest_of_those_metals": "Ga–In at 3.05 Å, against 3.30 in the perfect film"}, "film's_change": {"furthest_move": "In by 0.60 Å", "move_over_0.5_Å": "1 In", "bonds_broken": "1 In–O", "bonds_made": "2 In–O"}, "trapped_electrons'_Kohn–Sham_level_eV": {"r²SCAN": -1.4, "HSE06": -2.1, "DD-PBE0": -3.08, "HISS": -2.77, "HSE06, relaxed": -2.15}, "formation_energy_eV": {"r²SCAN": 4.88, "HSE06": 5.06, "DD-PBE0": 5.61, "HISS": 5.92, "HSE06, relaxed": 5.08}, "of_which_the_images'_correction_in_r²SCAN_eV": 0.13}, {"charge": "0", "starting_structures": "34, of which 4 gave electrons to the conduction band", "trapped_electrons": {"of_the_highest_filled_level": "Ga with 3 O has 22% (and gains 0.70 e), In with 4 O has 15% (and gains 0.47 e)", "closest_of_those_metals": "Ga–In at 2.66 Å, against 3.30 in the perfect film"}, "film's_change": {"furthest_move": "In by 0.56 Å", "move_over_0.5_Å": "1 In", "bonds_broken": "1 In–O", "bonds_made": "1 In–O"}, "atoms_within_3.5_Å_xyz": "Ga -0.26 0.28 -1.55; In 1.48 1.09 0.30; Ga -0.82 -0.65 2.13; O -0.02 0.96 2.25; O 0.02 -2.49 -0.97; O -2.10 -0.15 -1.71; Zn 1.17 -2.46 0.55; O 0.39 -1.93 2.30; O 2.73 -1.36 0.36; O -0.86 2.08 -2.13; O -2.48 -1.15 1.74; O 0.66 0.09 -3.17; O 1.12 3.07 -0.30; O 2.89 0.72 -1.66", "trapped_electrons'_Kohn–Sham_level_eV": {"r²SCAN": -1.3, "HSE06": -2.01, "DD-PBE0": -2.97, "HISS": -2.61, "HSE06, relaxed": -2.04}, "formation_energy_eV": {"r²SCAN": 3.91, "HSE06": 3.7, "DD-PBE0": 3.77, "HISS": 4.09, "HSE06, relaxed": 3.7}, "a_lower_form_one_hop_away": {"hop": "the vacancy moves", "barrier_in_r²SCAN_eV": 1.44, "formation_energy_eV": {"r²SCAN": 3.39, "HSE06": 3.18, "DD-PBE0": 3.21, "HISS": 3.47, "HSE06, relaxed": 3.18}}}], "level_(+2/0)_from_the_conduction_edge_eV": {"r²SCAN": 0.28, "HSE06": 0.02, "DD-PBE0": -0.42, "HISS": -0.3, "HSE06, relaxed": 0.0}, "that_level_with_the_lower_forms_one_hop_away_eV": {"r²SCAN": 0.23, "HSE06": -0.01, "DD-PBE0": -0.47, "HISS": -0.37, "HSE06, relaxed": -0.04}, "stable_charge_at_the_conduction_edge,_before_any_hop": {"r²SCAN": "+2", "HSE06": "+2", "DD-PBE0": "0", "HISS": "0", "HSE06, relaxed": "0"}, "those_methods_agree_on_it": false, "levels_with_every_charge_at_the_chosen_site_eV": {"(+2/0)": {"r²SCAN": -0.21, "HSE06": -0.48, "DD-PBE0": -0.96, "HISS": -0.91, "HSE06, relaxed": -0.51}, "(+2/+1)": {"r²SCAN": 0.56, "HSE06": 0.39, "DD-PBE0": -0.07, "HISS": 0.01, "HSE06, relaxed": 0.35}, "(+1/0)": {"r²SCAN": -0.98, "HSE06": -1.35, "DD-PBE0": -1.84, "HISS": -1.83, "HSE06, relaxed": -1.38}}, "correlation_energy_U_there,_the_second_electron's_level_less_the_first's_eV": {"r²SCAN": -1.53, "HSE06": -1.74, "DD-PBE0": -1.76, "HISS": -1.85, "HSE06, relaxed": -1.73}, "notes": ["In HSE06, the other charge is the stable one after that hop."], "note_on_the_runs": "A run of rough relaxations has up to four, with the time of all and the steps of the longest.", "run_times": ["rough r²SCAN relaxations of a search, in our DFT code, 28 runs (170 to 171 atoms): 49 to 733 s each on 8 vCPUs (AMD EPYC, Intel Xeon).", "relaxations with a learned potential, and not DFT, 2 runs (170 atoms): 6 s each on one shared H100.", "r²SCAN relaxation and single point, in our DFT code, 6 runs (170 to 171 atoms): 251 to 500 s each on 8 vCPUs (AMD EPYC).", "single points in HSE06, DD-PBE0, HISS, with the search for lower states, in our DFT code, 5 runs (170 to 171 atoms): 45 to 128 s each on one H200.", "HSE06 relaxation and single point, in our DFT code, 5 runs (170 to 171 atoms): 23 to 58 s each on one H200.", "rough r²SCAN relaxations of a search, in our DFT code, 2 runs (170 atoms): 363 to 542 s each on 4 vCPUs (AMD EPYC, Intel Xeon).", "the molecule O₂ in each method, in our DFT code (2 atoms): 88 s on one H200.", "r²SCAN force constants by finite differences, in our DFT code (171 atoms): 214 s on 8 vCPUs (AMD EPYC).", "single points in r²SCAN, HSE06, DD-PBE0, HISS, with the search for lower states, in our DFT code (171 atoms): 123 s on one H200.", "single points in HSE06, with the search for lower states, in our DFT code (171 atoms): 34 s on one H200."]}